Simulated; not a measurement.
{"formula": "BiInSeS2", "space_group": "P2_1/m", "property": "refractive index and optical absorption", "method": {"name": "r²SCAN+rVV10 by independent particles, moved to HSE06's gap, without excitons, local fields, phonons or spin–orbit coupling", "program": "dft", "known_error": "In our tests on 54 crystals with direct gaps over 1.2 eV, it missed the refractive index measured below the gap by 3% on average, while Abbe numbers were about a quarter too high, and absorption near the edge was often only half the measured."}, "notes": ["If p, d or f levels of Bi form a band edge, spin–orbit coupling mixes them, which can brighten a weak or forbidden transition, though not one that parity forbids, and can shrink the spread between polarisations.", "The onsets share the error of HSE06's gap. In our tests on 56 compounds of Tl, Pb or Bi, HSE06 without spin–orbit coupling missed the measured gap by 0.5 eV on average, and was usually too wide.", "Coordinates of k are in the reciprocal axes of the conventional cell.", "The remaining notes are on the crystal's structure and ground state.", "Without spin–orbit coupling, the gap in r²SCAN+rVV10 of a compound of Pb, Bi or Po can be far wider than the real one, as it is in PbTe and Bi₂Te₃.", "With spin–orbit coupling a gap in r²SCAN+rVV10 is usually too narrow, so it needn't be nearer the real one than the gap without."], "caution": "Some of these results are doubtful; see the notes after them.", "structure": {"cell": {"a": 6.609, "b": 3.978, "c": 9.954, "beta": 92.11}, "sites": [["Bi", "2e", 0.1137, 0.25, 0.3564], ["In", "2e", 0.7354, 0.25, 0.9876], ["Se", "2e", 0.0738, 0.25, 0.8434], ["S", "2e", 0.4312, 0.25, 0.145], ["S", "2e", 0.7561, 0.25, 0.4747]], "relaxed_in": "r²SCAN+rVV10", "starting_structure": "a calculated one, made by putting other elements into a structure from the Materials Project or the Crystallography Open Database and relaxing it with the learned potential PET-OMat"}, "values": {"refractive_index_at_long_wavelengths": 3.14, "electronic_permittivity": 9.83, "refractive_index_at_589_nm": 3.75, "refractive_index_at_589_nm_by_polarisation": {"along a": 3.39, "perpendicular to the ab plane": 3.92, "along b": 3.92}, "birefringence_at_long_wavelengths": 0.296, "birefringence_at_589_nm": 0.536, "abbe_number": null, "onset_of_direct_absorption_at_1_per_μm_eV": 2.15, "onset_above_band_gap_eV": 0.35, "onset_of_direct_absorption_at_10_per_μm_eV": 2.48, "direct_absorption_at_589_nm_per_μm": 0.77, "efficiency_of_an_ideal_solar_cell_0.5_μm_thick_by_direct_absorption_percent": 17.8}, "ground_state": {"method": "r²SCAN+rVV10", "program": "dft", "energy_above_hull_meV_per_atom": 46, "magnetic_order": "none"}, "notes_on_the_results": {"notes": ["Every transition is moved up by 0.36 eV, which makes the least direct gap 1.93 eV, as in HSE06. The band gap in HSE06 is 1.79 eV, and without phonons nothing is absorbed between the two.", "The transition across r²SCAN+rVV10's least direct gap, at a point near k = (0.03, 0, 0.44), is weak: its Kane energy 2|p|²/m is 0.47 eV, as a mean over polarisations. The first transition at that point whose mean Kane energy is 1 eV or more lies 0.30 eV higher.", "Some polarisation reaches 1 per μm at 1.97 eV, and at 2.24 eV all of them do, a spread of 0.27 eV. The first polarisation lies nearly perpendicular to the ab plane and the last at 13° from a, 86° apart.", "Up to 9 eV, the mean ε₂, smoothed, has a peak of 17 at 4.2 eV.", "Light of 589 nm lies above the direct gap, so the index there is the real part of a complex one, which we haven't tested and which can change fast with the wavelength. The mean index rises by 0.6770 from 656 to 486 nm, for an Abbe number of 4.1, which doesn't count, since the crystal absorbs at or near those wavelengths.", "Sunlight (AM1.5G) offers 19.9 mA/cm² above the band gap of 1.79 eV, of which a film 500 nm thick on a mirror, with no reflection at its front, absorbs 13.1 by direct transitions. With only the radiative loss of a perfect absorber with that gap, a film's efficiency would be 17.8%.", "Spin–orbit coupling, which is left out, narrows the least direct gap by 0.52 eV, and may move the onsets by as much. The absorption at 589 nm could then be much stronger. A solar cell's efficiency could be far from this one."]}, "run_times": {"this_property": ["HSE06 single point with band energies (10 atoms, 72 k-points, bands at 8 k-points): 47 s on 16 vCPUs (AMD EPYC).", "r²SCAN+rVV10 single point with independent-particle optics, 2 runs (10 atoms, 60 k-points): 24 s (1 k-point for the optics, 19 empty bands) and 4.8 min (48 empty bands) on 4 vCPUs (AMD EPYC).", "Together these used 33 vCPU-minutes."]}}